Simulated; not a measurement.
{"formula": "Nb5VRh2", "space_group": "P-4m2", "property": "optical response and colour of a metal", "method": {"name": "r²SCAN", "program": "dft", "known_error": "In our tests on 21 metals, its reflectance near 633 nm missed the measured one by 4 percentage points in the median, but by 19 to 28 in copper, TiN and AuAl₂, and in an earlier test by 38 in VN."}, "notes": ["The spectrum is that of independent particles, without local fields or spin–orbit coupling. The free electrons' damping isn't calculated, but taken as 0.1 eV. The transitions between bands are smeared by 0.1 eV, and their lifetimes, which would smooth peaks and dips, are left out.", "A reflectance is a flat surface's at normal incidence, and the colour is that of its mirror reflection in daylight. They and ε are means over polarisations. The film is free-standing and has that mean ε, and the sunlight is AM1.5G. The sphere is far smaller than the wavelength, and a value for a range is a mean over photon energy.", "These are the figures of the magnetic order that is given, and can change much with that order. The plasma energy and colour can be far off if the moments are false.", "The lowest plasmon is taken as the first energy at which ε₁ rises through zero with an ε₂ under 2, or under 5 if that zero is sharp. The strongest peak of energy loss can lie far higher. Over 8 eV ε₁ often grazes zero, so the plasmon can be many eV wide, and another zero could have counted. Its energy hasn't been tested against measurement.", "The remaining notes are on the crystal's structure and ground state.", "r²SCAN can give a metal moments that are too large, or that the real one lacks, and can choose the wrong order."], "caution": "The crystal's structure or ground state is in some doubt; see the notes after the results.", "values": {"unscreened_plasma_energy_of_free_electrons_eV": 3.65, "least_unscreened_plasma_energy_over_polarisations_eV": 3.44, "polarisation_of_plasmon_and_onset": "none, as they are those of the mean ε", "lowest_plasmon_eV": 10.44, "interband_onset_eV": null, "reflectance_percent": {"450 nm": 65, "550 nm": 67, "633 nm": 66, "650 nm": 66}, "permittivity_at_633_nm": {"ε1": -5.4, "ε2": 39}, "interband_ε2": {"0.5 eV": 110, "0.75 eV": 85, "1 eV": 61, "1.25 eV": 56, "1.5 eV": 54, "2 eV": 39, "3 eV": 17, "5 eV": 13}, "plasmonic_quality_−ε1/ε2_at_633_nm": 0.14, "colour_CIELAB": {"L*": 86, "a*": -2, "b*": 1, "C*": 2}, "sunlight_absorbed_by_an_opaque_piece_percent": 32, "daylight_through_a_10_nm_film_percent": 11, "width_of_hyperbolic_range_eV": 0.0, "absorption_of_a_small_sphere_in_water_um2_per_um3": {"400 to 700 nm": 9.8, "700 to 1350 nm": 2.7}, "mean_interband_ε2_from_800_to_2500_nm": 70}, "structure": {"cell": {"a": 5.104, "c": 5.064}, "sites": [["Nb", "1a", 0, 0, 0], ["Nb", "4k", 0.249, 0.5, 0.2554], ["V", "1d", 0, 0, 0.5], ["Rh", "2g", 0, 0.5, 0.7533]], "relaxed_in": "r²SCAN", "starting_structure": "a calculated one from the Open Quantum Materials Database"}, "ground_state": {"method": "r²SCAN", "program": "dft", "energy_above_hull_meV_per_atom": 29, "magnetic_order": "ferromagnetic", "kind_of_order_is_decided_in_this_method": false}, "notes_on_the_results": {"notes": ["The free electrons' plasma energy is 3.65 eV (3.7 across c and 3.4 along c). The mean ε₁ first rises through zero at 0.40 eV, but with an ε₂ of 133 that is too damped to count as a plasmon. The lowest zero that is sharp, or has little loss, is the plasmon at 10.44 eV.", "The mean ε₂ of the transitions between bands is already over 1 at 0.3 eV, the lowest energy that is looked at, so no onset is given. A clear window, in which it stays under 1 just above the plasmon, is looked for only where the plasmon lies under 5 eV.", "At 633 nm, depending on the polarisation, it reflects 67% across c and 65% along c, a contrast of 2 points.", "The absorption of a small sphere of it in water has no strong, clear peak between 0.5 and 5 eV, but rises to 41 μm² per μm³ by 5 eV. The sphere's plasmon needs ε₁ near −3.5 and a small ε₂.", "From 0.36 eV to 0.47 eV, ε₁ is negative for one polarisation and positive for another, and that is the widest of several such stretches. But to count as hyperbolic it has to be larger in size than ε₂ in both, and no such range is 0.05 eV wide. Within that stretch it comes nearest at 0.38 eV, where ε is −12 + 147i across c and 10 + 118i along c.", "The remaining notes are on the crystal's structure and ground state.", "The magnetic order is undecided, since the lowest states are too close to rank with confidence."]}, "run_times": {"this_property": ["r²SCAN single point with independent-particle optics (8 atoms, 768 k-points, 384-point k-mesh for the optics, 137 bands, k·p interpolation between the k-points, spin-polarised): 3.4 min on 4 vCPUs (AMD EPYC)."]}}